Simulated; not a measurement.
{"formula": "RbPd2H", "space_group": "Fd-3m", "property": "refractive index and optical absorption", "method": {"name": "r²SCAN by independent particles, moved to HSE06's gap, without excitons, local fields, phonons or spin–orbit coupling", "program": "dft", "known_error": "In our tests on 54 crystals with direct gaps over 1.2 eV, it missed the refractive index measured below the gap by 3% on average, while Abbe numbers were about a quarter too high, and absorption near the edge was often only half the measured."}, "notes": ["The onsets share the error of HSE06's gap. In our tests on nine compounds of Pd, Pt or Ir without moments, none an oxide, fluoride or chloride, HSE06 missed the measured gap by 0.3 eV on average, either way.", "Coordinates of k are in the reciprocal axes of the conventional cell."], "caution": "Some of these results are doubtful; see the notes after them.", "values": {"refractive_index_at_long_wavelengths": 3.06, "electronic_permittivity": 9.38, "refractive_index_at_589_nm": 4.53, "abbe_number": null, "onset_of_direct_absorption_at_1_per_μm_eV": 1.61, "onset_above_band_gap_eV": 0.4, "onset_of_direct_absorption_at_10_per_μm_eV": 2.17, "direct_absorption_at_589_nm_per_μm": 5.3, "efficiency_of_an_ideal_solar_cell_0.5_μm_thick_by_direct_absorption_percent": 19.8}, "structure": {"origin_choice": 2, "cell": {"a": 8.299}, "sites": [["Rb", "8a", 0.125, 0.125, 0.125], ["Pd", "16d", 0.5, 0.5, 0.5], ["H", "8b", 0.375, 0.375, 0.375]], "relaxed_in": "r²SCAN", "starting_structure": "a calculated one from the Alexandria database"}, "ground_state": {"method": "r²SCAN", "program": "dft", "energy_above_hull_meV_per_atom": 0, "magnetic_order": "none"}, "notes_on_the_results": {"notes": ["Every transition is moved up by 0.60 eV, which makes the least direct gap 1.61 eV, as in HSE06. The band gap in HSE06 is 1.21 eV, and without phonons nothing is absorbed between the two.", "The transition across r²SCAN's least direct gap, at a point near k = (0.56, 0.56, 0.33), is weak: its Kane energy 2|p|²/m is 0.03 eV, as a mean over polarisations. The first transition at that point whose mean Kane energy is 1 eV or more lies 0.89 eV higher.", "Up to 9 eV, the mean ε₂, smoothed by 0.1 eV, has peaks of 20 at 2.5 eV, 11 at 3.4 eV, 3.1 at 6.9 eV and 2.5 at 7.9 eV.", "Light of 589 nm lies above the direct gap, so the index there is the real part of a complex one, which we haven't tested and which can change fast with the wavelength. The index doesn't rise from 656 nm to 486, where it is 3.83 and 3.71, so it has no Abbe number.", "Sunlight (AM1.5G) offers 39.6 mA/cm² above the band gap of 1.21 eV, of which a film 500 nm thick on a mirror, with no reflection at its front, absorbs 23.9 by direct transitions. With only the radiative loss of a perfect absorber with that gap, a film's efficiency would be 19.8%. With so indirect a gap a real film also absorbs with a phonon's help, as silicon does, and could be far more efficient.", "The remaining notes are on the crystal's structure and ground state.", "At its size, the gap in r²SCAN is typically 20 to 40% too narrow, by our tests, and can be under half the real one."]}, "run_times": {"this_property": ["HSE06 single point with band energies (8 atoms, 5×5×5 k-mesh, bands at 3 k-points): 38 s on 16 vCPUs (Intel Xeon).", "r²SCAN single point with independent-particle optics (8 atoms, 6×6×6 k-mesh, 95 bands, k·p interpolation between the k-points): 41 s on 4 vCPUs (Intel Xeon).", "r²SCAN single point with independent-particle optics (8 atoms, 6×6×6 k-mesh, 1 k-point for the optics, 32 empty bands): 11 s on 4 vCPUs (Intel Xeon).", "Together these used 14 vCPU-minutes."]}}